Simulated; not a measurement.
{"material": "amorphous Ti₀.₈Ga₀.₂O₁.₆₃N₀.₁₈ on 4H-SiC", "family": "amorphous insulators on GaN and silicon carbide", "design": {"channel": "4H-SiC", "host": "Ti", "guest": "Ga", "share": 0.2, "nitrogen": 0.1}, "what": "one periodic stack of amorphous Ti₀.₈Ga₀.₂O₁.₆₃N₀.₁₈ and 4H-SiC(0001), with two interfaces", "formula": "Ga7Ti28C120H24N7O68Si120", "method": "Quenched from the melt with the learned potential PET-MAD, and partly relaxed in r²SCAN with the channel's inner planes held. The barriers use this stack's line-up, HSE06 edges for the channel, and dielectric-dependent PBE0 edges for the vibrating glass. The channel is two mirrored halves, whose backs are capped with hydrogen and face each other across a gap.", "check_against_measurements": {"summary": "Barriers for holes were compared with 18 photoemission values from three groups, mostly of simple oxides on GaN. A change of insulator within one group's values was 0.63 eV off, against 1.03 eV for predicting no change, but among the metal oxides alone it was hardly better than predicting no change. Barriers for electrons failed the same check (1.6 eV off, no better than no change), and oxynitrides, the interface's own dipole and the other properties are unchecked.", "properties": {"barrier for holes": {"bar": "missed, with an error in a change of 0.63 eV, where 0.5 was allowed and predicting no change gives 1.03", "least_change_taken_as_resolved": "0.65 eV"}}, "failed": {"barrier for electrons": "an error in a change of 1.63 eV, against a bar of 0.50 and 1.60 for predicting no change"}}, "known_limit": "Against 12 measured cases on GaN and SiC, ten of this method's conduction edges were within about 0.8 eV, as often high as low. MgO's was about 3 eV too low, and that of an oxide of Al and Ti 1.5 eV too high. So a change in the barrier for electrons between insulators was no better than predicting none.", "caveats": ["By our own rule, a cell is partly crystallised if its cations' strongest Bragg peak is over half a perfect crystal's. Glassy ones have 0.15 to 0.4 of it, and some lie between.", "The hybrid's gaps of these glasses can miss those of real films by about 2 eV either way. Silica's is 9.9 eV against a measured 8.9 (Afanas'ev and Stesmans, 2000), and MgO's barriers on GaN are 2.3 eV for holes and 0.1 for electrons, against a measured 1.2 and 2.8 (Supardan and colleagues, 2019)."], "quench_ps": 13.8, "partly_crystallised": false, "strongest_bragg_peak_of_the_cations": 0.3, "barriers_ev": {"electrons": -0.631, "holes": 1.795}, "r2scan_gap_at_one_k_point_ev": 1.624, "largest_force_left_ev_angstrom": 0.238, "structure_from_learned_potential": {"lattice_angstrom": [[9.228, 5.328, 0.0], [-9.228, 5.328, 0.0], [0.0, 0.0, 42.805]], "sites_fractional": [["Si", 0.003, 0.502, 0.6388], ["Si", 0.16, 0.8306, 0.6411], ["Si", 0.9992, 0.0046, 0.6393], ["Si", 0.1704, 0.3324, 0.6412], ["Si", 0.3361, 0.6673, 0.6419], ["Si", 0.3343, 0.165, 0.6405], ["Si", 0.5011, 0.4986, 0.6412], ["Si", 0.6689, 0.8359, 0.6401], ["Si", 0.5015, 0.004, 0.6412], ["Si", 0.6708, 0.3363, 0.6398], ["Si", 0.8308, 0.6688, 0.6404], ["Si", 0.839, 0.1727, 0.6401], ["C", 0.1701, 0.6691, 0.6262], ["C", 0.3313, 0.9974, 0.6265], ["C", 0.1692, 0.1673, 0.6253], ["C", 0.3353, 0.5001, 0.6267], ["C", 0.5011, 0.8359, 0.6269], ["C", 0.502, 0.3331, 0.6258], ["C", 0.6643, 0.6666, 0.6257], ["C", 0.833, 0.0035, 0.6251], ["C", 0.6699, 0.1695, 0.6259], ["C", 0.8351, 0.5033, 0.6253], ["C", 0.9969, 0.8355, 0.6257], ["C", 0.0056, 0.3358, 0.6251], ["Si", 0.1677, 0.6674, 0.5818], ["Si", 0.3327, 0.9993, 0.582], ["Si", 0.1672, 0.1669, 0.5814], ["Si", 0.3335, 0.4999, 0.582], ["Si", 0.4998, 0.8337, 0.5821], ["Si", 0.5004, 0.3335, 0.5816], ["Si", 0.6659, 0.6663, 0.5816], ["Si", 0.8331, 0.0006, 0.5812], ["Si", 0.6673, 0.1671, 0.5816], ["Si", 0.8333, 0.5006, 0.5813], ["Si", 0.9994, 0.8337, 0.5816], ["Si", 0.0013, 0.3336, 0.5813], ["C", 0.1667, 0.5, 0.5668], ["C", 0.3333, 0.8333, 0.5668], ["C", 0.1667, 1.0, 0.5668], ["C", 0.3333, 0.3333, 0.5668], ["C", 0.5, 0.6667, 0.5668], ["C", 0.5, 0.1667, 0.5668], ["C", 0.6667, 0.5, 0.5668], ["C", 0.8333, 0.8333, 0.5668], ["C", 0.6667, 1.0, 0.5668], ["C", 0.8333, 0.3333, 0.5668], ["C", 0.0, 0.6667, 0.5668], ["C", 0.0, 0.1667, 0.5668], ["Si", 0.1667, 0.5, 0.5226], ["Si", 0.3333, 0.8333, 0.5226], ["Si", 0.1667, 1.0, 0.5226], ["Si", 0.3333, 0.3333, 0.5226], ["Si", 0.5, 0.6667, 0.5226], ["Si", 0.5, 0.1667, 0.5226], ["Si", 0.6667, 0.5, 0.5226], ["Si", 0.8333, 0.8333, 0.5226], ["Si", 0.6667, 1.0, 0.5226], ["Si", 0.8333, 0.3333, 0.5226], ["Si", 0.0, 0.6667, 0.5226], ["Si", 0.0, 0.1667, 0.5226], ["C", 0.1667, 0.6667, 0.5078], ["C", 0.3333, 0.0, 0.5078], ["C", 0.1667, 0.1667, 0.5078], ["C", 0.3333, 0.5, 0.5078], ["C", 0.5, 0.8333, 0.5078], ["C", 0.5, 0.3333, 0.5078], ["C", 0.6667, 0.6667, 0.5078], ["C", 0.8333, 0.0, 0.5078], ["C", 0.6667, 0.1667, 0.5078], ["C", 0.8333, 0.5, 0.5078], ["C", 0.0, 0.8333, 0.5078], ["C", 0.0, 0.3333, 0.5078], ["Si", 0.1667, 0.6667, 0.4637], ["Si", 0.3333, 0.0, 0.4637], ["Si", 0.1667, 0.1667, 0.4637], ["Si", 0.3333, 0.5, 0.4637], ["Si", 0.5, 0.8333, 0.4637], ["Si", 0.5, 0.3333, 0.4637], ["Si", 0.6667, 0.6667, 0.4637], ["Si", 0.8333, 0.0, 0.4637], ["Si", 0.6667, 0.1667, 0.4637], ["Si", 0.8333, 0.5, 0.4637], ["Si", 0.0, 0.8333, 0.4637], ["Si", 0.0, 0.3333, 0.4637], ["C", 1.0, 0.5, 0.4492], ["C", 0.1667, 0.8333, 0.4492], ["C", 0.0, 0.0, 0.4492], ["C", 0.1667, 0.3333, 0.4492], ["C", 0.3333, 0.6667, 0.4492], ["C", 0.3333, 0.1667, 0.4492], ["C", 0.5, 0.5, 0.4492], ["C", 0.6667, 0.8333, 0.4492], ["C", 0.5, 1.0, 0.4492], ["C", 0.6667, 0.3333, 0.4492], ["C", 0.8333, 0.6667, 0.4492], ["C", 0.8333, 0.1667, 0.4492], ["Si", 1.0, 0.5, 0.4049], ["Si", 0.1667, 0.8333, 0.4049], ["Si", 0.0, 0.0, 0.4049], ["Si", 0.1667, 0.3333, 0.4049], ["Si", 0.3333, 0.6667, 0.4049], ["Si", 0.3333, 0.1667, 0.4049], ["Si", 0.5, 0.5, 0.4049], ["Si", 0.6667, 0.8333, 0.4049], ["Si", 0.5, 1.0, 0.4049], ["Si", 0.6667, 0.3333, 0.4049], ["Si", 0.8333, 0.6667, 0.4049], ["Si", 0.8333, 0.1667, 0.4049], ["C", 0.1667, 0.6667, 0.3902], ["C", 0.3333, 0.0, 0.3902], ["C", 0.1667, 0.1667, 0.3902], ["C", 0.3333, 0.5, 0.3902], ["C", 0.5, 0.8333, 0.3902], ["C", 0.5, 0.3333, 0.3902], ["C", 0.6667, 0.6667, 0.3902], ["C", 0.8333, 0.0, 0.3902], ["C", 0.6667, 0.1667, 0.3902], ["C", 0.8333, 0.5, 0.3902], ["C", 0.0, 0.8333, 0.3902], ["C", 0.0, 0.3333, 0.3902], ["H", 0.1667, 0.6667, 0.3652], ["H", 0.3333, 0.0, 0.3652], ["H", 0.1667, 0.1667, 0.3652], ["H", 0.3333, 0.5, 0.3652], ["H", 0.5, 0.8333, 0.3652], ["H", 0.5, 0.3333, 0.3652], ["H", 0.6667, 0.6667, 0.3652], ["H", 0.8333, 0.0, 0.3652], ["H", 0.6667, 0.1667, 0.3652], ["H", 0.8333, 0.5, 0.3652], ["H", 0.0, 0.8333, 0.3652], ["H", 0.0, 0.3333, 0.3652], ["Si", 0.9928, 0.5016, 0.0001], ["Si", 0.164, 0.8363, 0.9993], ["Si", 0.9968, 0.0028, 0.9997], ["Si", 0.1606, 0.336, 0.9997], ["Si", 0.3296, 0.6739, 0.9987], ["Si", 0.3304, 0.1714, 0.0], ["Si", 0.4943, 0.5049, 0.9975], ["Si", 0.6645, 0.8378, 0.9997], ["Si", 0.498, 0.008, 0.9994], ["Si", 0.6638, 0.3385, 0.0011], ["Si", 0.8315, 0.6681, 0.9991], ["Si", 0.8303, 0.1707, 0.0012], ["C", 0.1623, 0.669, 0.0138], ["C", 0.3296, 0.0032, 0.0144], ["C", 0.1638, 0.1702, 0.0145], ["C", 0.329, 0.505, 0.0136], ["C", 0.4969, 0.839, 0.0142], ["C", 0.4965, 0.3387, 0.0142], ["C", 0.6639, 0.6681, 0.0134], ["C", 0.8315, 0.0036, 0.0148], ["C", 0.664, 0.1711, 0.015], ["C", 0.8297, 0.5033, 0.0155], ["C", 0.9975, 0.8354, 0.0142], ["C", 0.9972, 0.3375, 0.015], ["Si", 0.1661, 0.667, 0.0584], ["Si", 0.3325, 0.0003, 0.0586], ["Si", 0.1663, 0.1672, 0.0586], ["Si", 0.3329, 0.5011, 0.0581], ["Si", 0.4994, 0.8343, 0.0583], ["Si", 0.4993, 0.3348, 0.0585], ["Si", 0.666, 0.6663, 0.058], ["Si", 0.833, 0.0003, 0.0587], ["Si", 0.666, 0.167, 0.059], ["Si", 0.8327, 0.5008, 0.0591], ["Si", 0.9995, 0.8335, 0.0585], ["Si", 0.9999, 0.3343, 0.0589], ["C", 0.1667, 0.5, 0.0734], ["C", 0.3333, 0.8333, 0.0734], ["C", 0.1667, 1.0, 0.0734], ["C", 0.3333, 0.3333, 0.0734], ["C", 0.5, 0.6667, 0.0734], ["C", 0.5, 0.1667, 0.0734], ["C", 0.6667, 0.5, 0.0734], ["C", 0.8333, 0.8333, 0.0734], ["C", 0.6667, 1.0, 0.0734], ["C", 0.8333, 0.3333, 0.0734], ["C", 0.0, 0.6667, 0.0734], ["C", 0.0, 0.1667, 0.0734], ["Si", 0.1667, 0.5, 0.1176], ["Si", 0.3333, 0.8333, 0.1176], ["Si", 0.1667, 1.0, 0.1176], ["Si", 0.3333, 0.3333, 0.1176], ["Si", 0.5, 0.6667, 0.1176], ["Si", 0.5, 0.1667, 0.1176], ["Si", 0.6667, 0.5, 0.1176], ["Si", 0.8333, 0.8333, 0.1176], ["Si", 0.6667, 1.0, 0.1176], ["Si", 0.8333, 0.3333, 0.1176], ["Si", 0.0, 0.6667, 0.1176], ["Si", 0.0, 0.1667, 0.1176], ["C", 0.1667, 0.6667, 0.1324], ["C", 0.3333, 0.0, 0.1324], ["C", 0.1667, 0.1667, 0.1324], ["C", 0.3333, 0.5, 0.1324], ["C", 0.5, 0.8333, 0.1324], ["C", 0.5, 0.3333, 0.1324], ["C", 0.6667, 0.6667, 0.1324], ["C", 0.8333, 0.0, 0.1324], ["C", 0.6667, 0.1667, 0.1324], ["C", 0.8333, 0.5, 0.1324], ["C", 0.0, 0.8333, 0.1324], ["C", 0.0, 0.3333, 0.1324], ["Si", 0.1667, 0.6667, 0.1765], ["Si", 0.3333, 0.0, 0.1765], ["Si", 0.1667, 0.1667, 0.1765], ["Si", 0.3333, 0.5, 0.1765], ["Si", 0.5, 0.8333, 0.1765], ["Si", 0.5, 0.3333, 0.1765], ["Si", 0.6667, 0.6667, 0.1765], ["Si", 0.8333, 0.0, 0.1765], ["Si", 0.6667, 0.1667, 0.1765], ["Si", 0.8333, 0.5, 0.1765], ["Si", 0.0, 0.8333, 0.1765], ["Si", 0.0, 0.3333, 0.1765], ["C", 1.0, 0.5, 0.191], ["C", 0.1667, 0.8333, 0.191], ["C", 0.0, 0.0, 0.191], ["C", 0.1667, 0.3333, 0.191], ["C", 0.3333, 0.6667, 0.191], ["C", 0.3333, 0.1667, 0.191], ["C", 0.5, 0.5, 0.191], ["C", 0.6667, 0.8333, 0.191], ["C", 0.5, 1.0, 0.191], ["C", 0.6667, 0.3333, 0.191], ["C", 0.8333, 0.6667, 0.191], ["C", 0.8333, 0.1667, 0.191], ["Si", 1.0, 0.5, 0.2353], ["Si", 0.1667, 0.8333, 0.2353], ["Si", 0.0, 0.0, 0.2353], ["Si", 0.1667, 0.3333, 0.2353], ["Si", 0.3333, 0.6667, 0.2353], ["Si", 0.3333, 0.1667, 0.2353], ["Si", 0.5, 0.5, 0.2353], ["Si", 0.6667, 0.8333, 0.2353], ["Si", 0.5, 1.0, 0.2353], ["Si", 0.6667, 0.3333, 0.2353], ["Si", 0.8333, 0.6667, 0.2353], ["Si", 0.8333, 0.1667, 0.2353], ["C", 0.1667, 0.6667, 0.25], ["C", 0.3333, 0.0, 0.25], ["C", 0.1667, 0.1667, 0.25], ["C", 0.3333, 0.5, 0.25], ["C", 0.5, 0.8333, 0.25], ["C", 0.5, 0.3333, 0.25], ["C", 0.6667, 0.6667, 0.25], ["C", 0.8333, 0.0, 0.25], ["C", 0.6667, 0.1667, 0.25], ["C", 0.8333, 0.5, 0.25], ["C", 0.0, 0.8333, 0.25], ["C", 0.0, 0.3333, 0.25], ["H", 0.1667, 0.6667, 0.275], ["H", 0.3333, 0.0, 0.275], ["H", 0.1667, 0.1667, 0.275], ["H", 0.3333, 0.5, 0.275], ["H", 0.5, 0.8333, 0.275], ["H", 0.5, 0.3333, 0.275], ["H", 0.6667, 0.6667, 0.275], ["H", 0.8333, 0.0, 0.275], ["H", 0.6667, 0.1667, 0.275], ["H", 0.8333, 0.5, 0.275], ["H", 0.0, 0.8333, 0.275], ["H", 0.0, 0.3333, 0.275], ["Ti", 0.3113, 0.356, 0.935], ["O", 0.0271, 0.1525, 0.8485], ["O", 0.6808, 0.341, 0.6793], ["O", 0.9966, 0.3364, 0.73], ["Ti", 0.6437, 0.8986, 0.8865], ["O", 0.5021, 0.4824, 0.6802], ["O", 0.7949, 0.8858, 0.8547], ["O", 0.328, 0.5244, 0.8075], ["Ti", 0.4625, 0.1528, 0.9323], ["Ti", 0.9996, 0.7431, 0.7123], ["Ti", 0.3575, 0.1072, 0.8137], ["O", 0.9363, 0.3817, 0.9082], ["O", 0.4652, 0.9986, 0.7438], ["Ga", 0.3086, 0.8129, 0.9298], ["Ti", 0.3116, 0.3797, 0.7785], ["O", 0.6746, 0.7387, 0.9045], ["N", 0.3445, 0.4516, 0.7378], ["O", 0.3088, 0.4675, 0.9033], ["Ti", 0.3284, 0.304, 0.7086], ["O", 0.8671, 0.5281, 0.7251], ["O", 0.5488, 0.1422, 0.7951], ["O", 0.6612, 0.8368, 0.9625], ["O", 0.1387, 0.4715, 0.8569], ["O", 0.3385, 0.1859, 0.9615], ["Ti", 0.495, 0.5491, 0.832], ["O", 0.1517, 0.7157, 0.8995], ["O", 0.943, 0.7471, 0.8473], ["O", 0.6351, 0.2975, 0.9062], ["O", 0.1309, 0.6977, 0.842], ["O", 0.8344, 0.1807, 0.9633], ["O", 0.8578, 0.5804, 0.9013], ["O", 0.534, 0.2424, 0.844], ["Ti", 0.1336, 0.8513, 0.8709], ["O", 0.1771, 0.3163, 0.6798], ["O", 0.3471, 0.9924, 0.9108], ["N", 0.1525, 0.849, 0.7403], ["O", 0.5107, 0.0275, 0.6789], ["N", 0.7024, 0.2173, 0.7318], ["O", 0.562, 0.7839, 0.7343], ["Ti", 0.5265, 0.1504, 0.7113], ["Ti", 0.5634, 0.8488, 0.8205], ["Ti", 0.6561, 0.0994, 0.7666], ["Ti", 0.9459, 0.6258, 0.8143], ["O", 0.154, 0.1541, 0.73], ["O", 0.8631, 0.1979, 0.6785], ["O", 0.6648, 0.346, 0.9626], ["Ti", 0.5355, 0.3472, 0.8774], ["N", 0.4697, 0.5066, 0.957], ["O", 0.3895, 0.2651, 0.907], ["O", 0.2498, 0.016, 0.8499], ["Ti", 0.8195, 0.4544, 0.9344], ["O", 0.7539, 0.4797, 0.7997], ["O", 0.5067, 0.45, 0.7938], ["Ti", 0.196, 0.3429, 0.8706], ["O", 0.2646, 0.6705, 0.7436], ["O", 0.3424, 0.1696, 0.6786], ["O", 0.7223, 0.9924, 0.7965], ["Ti", 0.7407, 0.8367, 0.7175], ["O", 0.8293, 0.0317, 0.7294], ["Ga", 0.9611, 0.0346, 0.885], ["Ti", 0.8693, 0.3689, 0.7062], ["O", 0.4905, 0.3011, 0.7255], ["N", 0.8092, 0.6593, 0.6805], ["O", 0.1257, 0.8123, 0.6785], ["O", 0.1044, 0.2161, 0.9059], ["O", 0.2824, 0.1871, 0.7867], ["O", 0.9956, 0.4944, 0.6766], ["Ti", 0.3846, 0.6377, 0.7211], ["O", 0.6819, 0.8389, 0.678], ["N", 0.998, 0.8811, 0.8985], ["O", 0.6782, 0.6266, 0.7379], ["O", 0.3595, 0.3611, 0.8515], ["O", 0.1061, 0.3077, 0.7859], ["Ti", 0.8033, 0.7162, 0.8802], ["O", 0.871, 0.449, 0.8462], ["O", 0.5943, 0.9731, 0.8527], ["O", 0.3444, 0.6602, 0.68], ["Ga", 0.9994, 0.8432, 0.9419], ["O", 0.9886, 0.0257, 0.6772], ["Ti", 0.6802, 0.511, 0.7044], ["O", 0.4867, 0.6974, 0.8514], ["Ga", 0.703, 0.3066, 0.819], ["O", 0.643, 0.712, 0.8055], ["O", 0.4913, 0.0307, 0.9615], ["O", 0.9965, 0.9951, 0.9617], ["Ga", 0.8925, 0.0198, 0.8197], ["O", 0.9899, 0.9922, 0.7884], ["Ti", 0.0091, 0.5271, 0.8771], ["Ti", 0.6995, 0.6082, 0.7804], ["O", 0.389, 0.8003, 0.802], ["O", 0.8485, 0.6659, 0.9602], ["Ti", 0.9389, 0.2154, 0.9279], ["O", 0.1614, 0.8353, 0.9601], ["O", 0.6359, 0.5375, 0.8612], ["O", 0.3329, 0.6905, 0.9602], ["O", 0.8229, 0.2666, 0.7911], ["Ga", 0.2328, 0.6206, 0.8211], ["Ti", 0.2988, 0.8445, 0.761], ["Ti", 0.0008, 0.3776, 0.773], ["O", 0.9681, 0.4947, 0.9621], ["Ga", 0.5201, 0.6931, 0.9386], ["O", 0.2441, 0.941, 0.7923], ["Ti", 0.1091, 0.9928, 0.7603], ["Ti", 0.9897, 0.1517, 0.706], ["N", 0.8096, 0.0597, 0.9048], ["O", 0.9039, 0.7206, 0.7852], ["O", 0.9354, 0.8632, 0.7288], ["O", 0.4778, 0.8134, 0.9119], ["O", 0.1478, 0.3244, 0.9612], ["O", 0.0695, 0.5591, 0.7924]]}, "structure_after_r2scan": {"lattice_angstrom": [[9.228, 5.328, 0.0], [-9.228, 5.328, 0.0], [0.0, 0.0, 42.805]], "sites_fractional": [["Si", 0.0045, 0.4991, 0.6392], ["Si", 0.1621, 0.8278, 0.6406], ["Si", 0.0003, 0.0003, 0.639], ["Si", 0.1714, 0.3287, 0.6413], ["Si", 0.3377, 0.6635, 0.6422], ["Si", 0.3347, 0.1614, 0.6396], ["Si", 0.5022, 0.495, 0.6413], ["Si", 0.6701, 0.833, 0.64], ["Si", 0.5021, 0.0001, 0.6408], ["Si", 0.6717, 0.3318, 0.6399], ["Si", 0.8314, 0.6655, 0.6409], ["Si", 0.8401, 0.1687, 0.6399], ["C", 0.1714, 0.6658, 0.6263], ["C", 0.3324, 0.9944, 0.6261], ["C", 0.1692, 0.1641, 0.6251], ["C", 0.3362, 0.4967, 0.6269], ["C", 0.5019, 0.8325, 0.6269], ["C", 0.5034, 0.3304, 0.6259], ["C", 0.6652, 0.6637, 0.6259], ["C", 0.8342, 0.0004, 0.625], ["C", 0.6708, 0.166, 0.6259], ["C", 0.8361, 0.5002, 0.6257], ["C", 0.998, 0.8319, 0.6257], ["C", 0.0063, 0.3331, 0.6255], ["Si", 0.1681, 0.6667, 0.5818], ["Si", 0.3327, 0.9985, 0.5817], ["Si", 0.167, 0.1663, 0.5813], ["Si", 0.3337, 0.4992, 0.5821], ["Si", 0.4999, 0.8331, 0.5821], ["Si", 0.5007, 0.3331, 0.5816], ["Si", 0.666, 0.6657, 0.5816], ["Si", 0.8332, 0.0003, 0.5812], ["Si", 0.6675, 0.1666, 0.5815], ["Si", 0.8335, 0.5002, 0.5815], ["Si", 0.9992, 0.833, 0.5815], ["Si", 0.0016, 0.3332, 0.5814], ["C", 0.1667, 0.5, 0.5668], ["C", 0.3333, 0.8333, 0.5668], ["C", 0.1667, 1.0, 0.5668], ["C", 0.3333, 0.3333, 0.5668], ["C", 0.5, 0.6667, 0.5668], ["C", 0.5, 0.1667, 0.5668], ["C", 0.6667, 0.5, 0.5668], ["C", 0.8333, 0.8333, 0.5668], ["C", 0.6667, 1.0, 0.5668], ["C", 0.8333, 0.3333, 0.5668], ["C", 0.0, 0.6667, 0.5668], ["C", 0.0, 0.1667, 0.5668], ["Si", 0.1667, 0.5, 0.5226], ["Si", 0.3333, 0.8333, 0.5226], ["Si", 0.1667, 1.0, 0.5226], ["Si", 0.3333, 0.3333, 0.5226], ["Si", 0.5, 0.6667, 0.5226], ["Si", 0.5, 0.1667, 0.5226], ["Si", 0.6667, 0.5, 0.5226], ["Si", 0.8333, 0.8333, 0.5226], ["Si", 0.6667, 1.0, 0.5226], ["Si", 0.8333, 0.3333, 0.5226], ["Si", 0.0, 0.6667, 0.5226], ["Si", 0.0, 0.1667, 0.5226], ["C", 0.1667, 0.6667, 0.5078], ["C", 0.3333, 0.0, 0.5078], ["C", 0.1667, 0.1667, 0.5078], ["C", 0.3333, 0.5, 0.5078], ["C", 0.5, 0.8333, 0.5078], ["C", 0.5, 0.3333, 0.5078], ["C", 0.6667, 0.6667, 0.5078], ["C", 0.8333, 0.0, 0.5078], ["C", 0.6667, 0.1667, 0.5078], ["C", 0.8333, 0.5, 0.5078], ["C", 0.0, 0.8333, 0.5078], ["C", 0.0, 0.3333, 0.5078], ["Si", 0.1667, 0.6667, 0.4637], ["Si", 0.3333, 0.0, 0.4637], ["Si", 0.1667, 0.1667, 0.4637], ["Si", 0.3333, 0.5, 0.4637], ["Si", 0.5, 0.8333, 0.4637], ["Si", 0.5, 0.3333, 0.4637], ["Si", 0.6667, 0.6667, 0.4637], ["Si", 0.8333, 0.0, 0.4637], ["Si", 0.6667, 0.1667, 0.4637], ["Si", 0.8333, 0.5, 0.4637], ["Si", 0.0, 0.8333, 0.4637], ["Si", 0.0, 0.3333, 0.4637], ["C", 1.0, 0.5, 0.4492], ["C", 0.1667, 0.8333, 0.4492], ["C", 0.0, 0.0, 0.4492], ["C", 0.1667, 0.3333, 0.4492], ["C", 0.3333, 0.6667, 0.4492], ["C", 0.3333, 0.1667, 0.4492], ["C", 0.5, 0.5, 0.4492], ["C", 0.6667, 0.8333, 0.4492], ["C", 0.5, 1.0, 0.4492], ["C", 0.6667, 0.3333, 0.4492], ["C", 0.8333, 0.6667, 0.4492], ["C", 0.8333, 0.1667, 0.4492], ["Si", 1.0, 0.5, 0.4049], ["Si", 0.1667, 0.8333, 0.4049], ["Si", 0.0, 0.0, 0.4049], ["Si", 0.1667, 0.3333, 0.4049], ["Si", 0.3333, 0.6667, 0.4049], ["Si", 0.3333, 0.1667, 0.4049], ["Si", 0.5, 0.5, 0.4049], ["Si", 0.6667, 0.8333, 0.4049], ["Si", 0.5, 1.0, 0.4049], ["Si", 0.6667, 0.3333, 0.4049], ["Si", 0.8333, 0.6667, 0.4049], ["Si", 0.8333, 0.1667, 0.4049], ["C", 0.1667, 0.6667, 0.3902], ["C", 0.3333, 0.0, 0.3902], ["C", 0.1667, 0.1667, 0.3902], ["C", 0.3333, 0.5, 0.3902], ["C", 0.5, 0.8333, 0.3902], ["C", 0.5, 0.3333, 0.3902], ["C", 0.6667, 0.6667, 0.3902], ["C", 0.8333, 0.0, 0.3902], ["C", 0.6667, 0.1667, 0.3902], ["C", 0.8333, 0.5, 0.3902], ["C", 0.0, 0.8333, 0.3902], ["C", 0.0, 0.3333, 0.3902], ["H", 0.1667, 0.6667, 0.3652], ["H", 0.3333, 0.0, 0.3652], ["H", 0.1667, 0.1667, 0.3652], ["H", 0.3333, 0.5, 0.3652], ["H", 0.5, 0.8333, 0.3652], ["H", 0.5, 0.3333, 0.3652], ["H", 0.6667, 0.6667, 0.3652], ["H", 0.8333, 0.0, 0.3652], ["H", 0.6667, 0.1667, 0.3652], ["H", 0.8333, 0.5, 0.3652], ["H", 0.0, 0.8333, 0.3652], ["H", 0.0, 0.3333, 0.3652], ["Si", 0.9939, 0.5011, 0.0002], ["Si", 0.1638, 0.8354, 0.9998], ["Si", 0.9971, 0.005, 0.9999], ["Si", 0.1644, 0.3346, 0.9998], ["Si", 0.3293, 0.6708, 0.9991], ["Si", 0.3318, 0.1673, 0.0001], ["Si", 0.4961, 0.5018, 0.9985], ["Si", 0.6639, 0.8349, 0.9998], ["Si", 0.4982, 0.0039, 0.0001], ["Si", 0.6651, 0.3368, 0.001], ["Si", 0.8322, 0.6717, 0.9992], ["Si", 0.8307, 0.1712, 0.9999], ["C", 0.1624, 0.6679, 0.0139], ["C", 0.3309, 0.0011, 0.0146], ["C", 0.1657, 0.1687, 0.0144], ["C", 0.3303, 0.5032, 0.0137], ["C", 0.4972, 0.8362, 0.0142], ["C", 0.4973, 0.3355, 0.0141], ["C", 0.6637, 0.6671, 0.0141], ["C", 0.8309, 0.0038, 0.0141], ["C", 0.6649, 0.1693, 0.0148], ["C", 0.8304, 0.5039, 0.015], ["C", 0.9988, 0.8384, 0.0144], ["C", 0.9988, 0.336, 0.0143], ["Si", 0.1659, 0.6666, 0.0585], ["Si", 0.3327, 1.0, 0.0587], ["Si", 0.1666, 0.1667, 0.0587], ["Si", 0.3329, 0.5007, 0.0582], ["Si", 0.4993, 0.8337, 0.0584], ["Si", 0.4996, 0.3341, 0.0585], ["Si", 0.6659, 0.666, 0.0583], ["Si", 0.8329, 0.0006, 0.0585], ["Si", 0.6664, 0.1667, 0.0589], ["Si", 0.8327, 0.5009, 0.0588], ["Si", 0.9999, 0.8343, 0.0586], ["Si", 0.0, 0.3338, 0.0586], ["C", 0.1667, 0.5, 0.0734], ["C", 0.3333, 0.8333, 0.0734], ["C", 0.1667, 1.0, 0.0734], ["C", 0.3333, 0.3333, 0.0734], ["C", 0.5, 0.6667, 0.0734], ["C", 0.5, 0.1667, 0.0734], ["C", 0.6667, 0.5, 0.0734], ["C", 0.8333, 0.8333, 0.0734], ["C", 0.6667, 1.0, 0.0734], ["C", 0.8333, 0.3333, 0.0734], ["C", 0.0, 0.6667, 0.0734], ["C", 0.0, 0.1667, 0.0734], ["Si", 0.1667, 0.5, 0.1176], ["Si", 0.3333, 0.8333, 0.1176], ["Si", 0.1667, 1.0, 0.1176], ["Si", 0.3333, 0.3333, 0.1176], ["Si", 0.5, 0.6667, 0.1176], ["Si", 0.5, 0.1667, 0.1176], ["Si", 0.6667, 0.5, 0.1176], ["Si", 0.8333, 0.8333, 0.1176], ["Si", 0.6667, 1.0, 0.1176], ["Si", 0.8333, 0.3333, 0.1176], ["Si", 0.0, 0.6667, 0.1176], ["Si", 0.0, 0.1667, 0.1176], ["C", 0.1667, 0.6667, 0.1324], ["C", 0.3333, 0.0, 0.1324], ["C", 0.1667, 0.1667, 0.1324], ["C", 0.3333, 0.5, 0.1324], ["C", 0.5, 0.8333, 0.1324], ["C", 0.5, 0.3333, 0.1324], ["C", 0.6667, 0.6667, 0.1324], ["C", 0.8333, 0.0, 0.1324], ["C", 0.6667, 0.1667, 0.1324], ["C", 0.8333, 0.5, 0.1324], ["C", 0.0, 0.8333, 0.1324], ["C", 0.0, 0.3333, 0.1324], ["Si", 0.1667, 0.6667, 0.1765], ["Si", 0.3333, 0.0, 0.1765], ["Si", 0.1667, 0.1667, 0.1765], ["Si", 0.3333, 0.5, 0.1765], ["Si", 0.5, 0.8333, 0.1765], ["Si", 0.5, 0.3333, 0.1765], ["Si", 0.6667, 0.6667, 0.1765], ["Si", 0.8333, 0.0, 0.1765], ["Si", 0.6667, 0.1667, 0.1765], ["Si", 0.8333, 0.5, 0.1765], ["Si", 0.0, 0.8333, 0.1765], ["Si", 0.0, 0.3333, 0.1765], ["C", 1.0, 0.5, 0.191], ["C", 0.1667, 0.8333, 0.191], ["C", 0.0, 0.0, 0.191], ["C", 0.1667, 0.3333, 0.191], ["C", 0.3333, 0.6667, 0.191], ["C", 0.3333, 0.1667, 0.191], ["C", 0.5, 0.5, 0.191], ["C", 0.6667, 0.8333, 0.191], ["C", 0.5, 1.0, 0.191], ["C", 0.6667, 0.3333, 0.191], ["C", 0.8333, 0.6667, 0.191], ["C", 0.8333, 0.1667, 0.191], ["Si", 1.0, 0.5, 0.2353], ["Si", 0.1667, 0.8333, 0.2353], ["Si", 0.0, 0.0, 0.2353], ["Si", 0.1667, 0.3333, 0.2353], ["Si", 0.3333, 0.6667, 0.2353], ["Si", 0.3333, 0.1667, 0.2353], ["Si", 0.5, 0.5, 0.2353], ["Si", 0.6667, 0.8333, 0.2353], ["Si", 0.5, 1.0, 0.2353], ["Si", 0.6667, 0.3333, 0.2353], ["Si", 0.8333, 0.6667, 0.2353], ["Si", 0.8333, 0.1667, 0.2353], ["C", 0.1667, 0.6667, 0.25], ["C", 0.3333, 0.0, 0.25], ["C", 0.1667, 0.1667, 0.25], ["C", 0.3333, 0.5, 0.25], ["C", 0.5, 0.8333, 0.25], ["C", 0.5, 0.3333, 0.25], ["C", 0.6667, 0.6667, 0.25], ["C", 0.8333, 0.0, 0.25], ["C", 0.6667, 0.1667, 0.25], ["C", 0.8333, 0.5, 0.25], ["C", 0.0, 0.8333, 0.25], ["C", 0.0, 0.3333, 0.25], ["H", 0.1667, 0.6667, 0.275], ["H", 0.3333, 0.0, 0.275], ["H", 0.1667, 0.1667, 0.275], ["H", 0.3333, 0.5, 0.275], ["H", 0.5, 0.8333, 0.275], ["H", 0.5, 0.3333, 0.275], ["H", 0.6667, 0.6667, 0.275], ["H", 0.8333, 0.0, 0.275], ["H", 0.6667, 0.1667, 0.275], ["H", 0.8333, 0.5, 0.275], ["H", 0.0, 0.8333, 0.275], ["H", 0.0, 0.3333, 0.275], ["Ti", 0.3211, 0.34, 0.9362], ["O", 0.0399, 0.1325, 0.8477], ["O", 0.6844, 0.3333, 0.6796], ["O", 0.0032, 0.3245, 0.7298], ["Ti", 0.6489, 0.8667, 0.8845], ["O", 0.5062, 0.4775, 0.6805], ["O", 0.8073, 0.874, 0.8524], ["O", 0.3429, 0.5039, 0.8085], ["Ti", 0.4493, 0.1145, 0.9312], ["Ti", 0.0059, 0.7259, 0.7113], ["Ti", 0.3648, 0.0866, 0.8141], ["O", 0.9536, 0.3398, 0.9079], ["O", 0.4763, 0.9822, 0.7432], ["Ga", 0.3105, 0.7753, 0.9275], ["Ti", 0.3249, 0.3614, 0.7786], ["O", 0.6858, 0.7116, 0.9044], ["N", 0.3531, 0.4361, 0.7381], ["O", 0.3155, 0.4396, 0.9025], ["Ti", 0.3264, 0.2867, 0.708], ["O", 0.8695, 0.5148, 0.7252], ["O", 0.5584, 0.1233, 0.7946], ["O", 0.6624, 0.8326, 0.9624], ["O", 0.1514, 0.4451, 0.8564], ["O", 0.3389, 0.1726, 0.9611], ["Ti", 0.5087, 0.5226, 0.8328], ["O", 0.1493, 0.6704, 0.8999], ["O", 0.9458, 0.7028, 0.8526], ["O", 0.6261, 0.2316, 0.9071], ["O", 0.1496, 0.6832, 0.8415], ["O", 0.8366, 0.1868, 0.9612], ["O", 0.8392, 0.5219, 0.906], ["O", 0.5436, 0.2139, 0.8445], ["Ti", 0.1481, 0.8253, 0.8728], ["O", 0.179, 0.3092, 0.68], ["O", 0.3309, 0.9469, 0.9088], ["N", 0.1608, 0.83, 0.7397], ["O", 0.511, 0.0193, 0.6786], ["N", 0.7101, 0.2056, 0.7319], ["O", 0.5733, 0.7623, 0.7335], ["Ti", 0.533, 0.1384, 0.7118], ["Ti", 0.5757, 0.824, 0.8197], ["Ti", 0.6639, 0.0804, 0.7658], ["Ti", 0.9575, 0.6, 0.8169], ["O", 0.1582, 0.1395, 0.7295], ["O", 0.8655, 0.1896, 0.6785], ["O", 0.6694, 0.335, 0.9624], ["Ti", 0.5522, 0.3167, 0.8788], ["N", 0.4764, 0.4953, 0.9576], ["O", 0.4028, 0.246, 0.9069], ["O", 0.2497, 0.988, 0.8495], ["Ti", 0.8211, 0.3801, 0.9351], ["O", 0.7676, 0.4559, 0.8008], ["O", 0.52, 0.4273, 0.7945], ["Ti", 0.2059, 0.3109, 0.8705], ["O", 0.2785, 0.6535, 0.7444], ["O", 0.3401, 0.1618, 0.6776], ["O", 0.7286, 0.9694, 0.795], ["Ti", 0.7517, 0.8215, 0.7159], ["O", 0.8373, 0.0164, 0.7293], ["Ga", 0.9676, 0.0, 0.8818], ["Ti", 0.8744, 0.3577, 0.7062], ["O", 0.4923, 0.2848, 0.7249], ["N", 0.8113, 0.6555, 0.6815], ["O", 0.1294, 0.8085, 0.678], ["O", 0.1161, 0.1811, 0.9055], ["O", 0.2927, 0.167, 0.7862], ["O", 0.9995, 0.4925, 0.6772], ["Ti", 0.3936, 0.621, 0.7203], ["O", 0.6854, 0.8358, 0.6779], ["N", 0.0032, 0.8524, 0.8994], ["O", 0.6879, 0.6071, 0.7394], ["O", 0.3702, 0.3328, 0.8511], ["O", 0.1195, 0.2886, 0.7851], ["Ti", 0.8153, 0.6651, 0.8867], ["O", 0.8809, 0.417, 0.8473], ["O", 0.6012, 0.9482, 0.8525], ["O", 0.3487, 0.6537, 0.6801], ["Ga", 0.0036, 0.8462, 0.9436], ["O", 0.9899, 0.0144, 0.6772], ["Ti", 0.6814, 0.499, 0.7046], ["O", 0.508, 0.6784, 0.852], ["Ga", 0.7146, 0.2805, 0.8195], ["O", 0.6544, 0.6885, 0.8056], ["O", 0.492, 0.0185, 0.9617], ["O", 0.9939, 0.0082, 0.9605], ["Ga", 0.9001, 0.0031, 0.8184], ["O", 0.0003, 0.9745, 0.788], ["Ti", 0.0225, 0.4838, 0.8784], ["Ti", 0.7153, 0.5869, 0.7816], ["O", 0.4023, 0.7779, 0.8017], ["O", 0.8465, 0.6873, 0.9613], ["Ti", 0.9498, 0.1548, 0.9313], ["O", 0.1596, 0.8363, 0.9612], ["O", 0.6443, 0.507, 0.8623], ["O", 0.327, 0.6762, 0.9608], ["O", 0.834, 0.2416, 0.7913], ["Ga", 0.2462, 0.601, 0.8206], ["Ti", 0.3077, 0.8273, 0.7605], ["Ti", 0.011, 0.3566, 0.7733], ["O", 0.9672, 0.4876, 0.9619], ["Ga", 0.5472, 0.6785, 0.938], ["O", 0.2575, 0.9231, 0.7918], ["Ti", 0.1172, 0.9752, 0.7597], ["Ti", 0.9931, 0.1417, 0.7058], ["N", 0.8207, 0.0206, 0.9059], ["O", 0.9179, 0.7, 0.7885], ["O", 0.9457, 0.8467, 0.7294], ["O", 0.4848, 0.783, 0.911], ["O", 0.1602, 0.3161, 0.9612], ["O", 0.08, 0.5353, 0.7931]]}, "definitions": "The barrier for holes is the channel's valence edge less the insulator's, and that for electrons is the insulator's conduction edge less the channel's. By our own rule, the glass's valence edge passes over one filled level for every 20 anions, which in oxides usually puts it 0.2 to 0.7 eV under the highest, and with nitrogen can put it further. Its conduction edge passes over up to as many empty levels that are spread over fewer than ten atoms.", "run_times": ["r²SCAN and HSE06 on the channel's crystal (8 atoms): 8 s on 16 vCPUs (Intel Xeon).", "melt, quench and vibrations of the glass with PET-MAD, 6 runs (112 atoms): 2,235 to 2,760 s each on 4 vCPUs (AMD EPYC).", "r²SCAN relaxation of the glass in the DFT code, 6 runs (112 atoms): 263 to 817 s each on 16 vCPUs (Intel Xeon).", "levels of the glass in the DFT code, once with HSE06 and twice with dielectric-dependent PBE0, 6 runs (112 atoms): 540 to 1,491 s each on 16 vCPUs (Intel Xeon).", "melt and quench of the insulator on the channel with PET-MAD, 10 runs (278 atoms): 1,010 to 2,592 s each on 16 vCPUs (AMD EPYC).", "r²SCAN relaxation of the stack in the DFT code, 10 runs (374 atoms): 169 to 728 s each on 16 vCPUs (Intel Xeon)."]}